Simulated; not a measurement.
{"step": "SiH4* → SiH3* + H*", "covered_by": "Me-amd*, 4 in the cell, or 2.5 a nm²", "abbreviations": {"Me-amd": "N,N'-dimethylacetamidinate, C4H9N2"}, "face": "Rh(111)", "about": "Part of a network of reactions for the thermal atomic layer deposition of Rh on itself. The slab was cut from the crystal at rev-vdW-DF2's lattice (a = 3.811 Å), and is 6.6 Å thick, with its lowest 50% of atoms held. In rev-vdW-DF2's tests of this slab with Cl, CO and an adatom, a finer k-mesh than the energies' moved an energy of adsorption by up to 0.01 eV (0.6%), a wider cell (where the site was the same) by 0.04 eV (2.1%), and more held layers by 0.06 eV (3.0%), where the percentages are of those energies' mean size. The clean slab has no moment in rev-vdW-DF2, but r²SCAN+rVV10 has a magnetic state that is 3 meV an atom lower, which isn't used.", "method": "Plane-wave PAW DFT in our DFT code. rev-vdW-DF2 made the structures and vibrations, from starts that learned potentials proposed, and r²SCAN+rVV10, optB88-vdW and RPBE are single points on those structures. optB88-vdW is close kin to rev-vdW-DF2, so their agreement shows little. RPBE has no dispersion, so it binds large fragments too weakly, to the slab and to each other. A star marks what is adsorbed. Energies are electronic, with no zero-point energy unless they say so. PET-MAD ran with D3 dispersion. The slab is Rh100, with its lowest 50 atoms held, in a cell of 1.57 nm² by 27.5 Å, with a dipole correction. Its k-mesh is 2×2 shifted for structures and 3×3 for energies, which are extrapolated from a Gaussian smearing of 0.2 eV. Each energy had a search for lower electronic states. rev-vdW-DF2's also tested for a magnet, and the other methods have spin only where it found one. In a bond or a structure the slab's atoms are marked (s) and the layer's (l), and z is from the slab's highest atom under the layer alone. Atoms count as bonded within 1.22 times the sum of their covalent radii plus 0.1 Å, and hollows of different stacking aren't told apart. Wavenumbers are with the slab held still, so by the reduced mass the stretch of a bond to one of its atoms is too low, by up to about half where that atom is much the lighter. The layer is held still too, so the stretch of a heavy atom's bond to one of its light atoms can be several times too low. The layer's copies are spectators, and whatever the equation names is added to them. Every structure has that same count, which stay whole on the slab but are arranged anew, and its energy is taken against the layer alone, as its own search arranged it, which needn't be the lowest way. What is added can squeeze the spectators into the rest of a small cell, which can cost more than on a wide face at this coverage. Only a metal atom that is added, bare or in a complex, may bond to spectators, and not if one of its ligands is their like. Any other bond to one counts as another species, and so as another step. Whether such a layer would form, or last at a process's temperature, isn't tested here. Each reactant and product is at its lowest found, in a cell of its own with the whole layer. But SiH4* was sought by landing the free molecule, so a lower form may lie behind a barrier. A path may pass through such a form, and the values still count from the given one.", "the_layer_alone_in_rev-vdW-DF2": {"copies_by_their_bonds": {"N to 1 Rh (×2)": 4}}, "search": "The learned potential PET-MAD began 18 scans and 40 guesses with the bonds half made, tried tops in 32 further arrangements of the spectators, and refined the lowest. DFT tried 4 of its lowest paths, and a lower one may exist. Moves between sites, of the spectators too, are taken to be faster than the step.", "known_errors": ["Against 15 barriers of small molecules on Ru, Rh, Ir and NiAl, derived from measurements (three are those of functionals that match molecular beams, one of them RPBE), the mean absolute error was 0.41 eV (46% of the mean size) in rev-vdW-DF2, 0.50 (55%) in r²SCAN+rVV10, 0.35 (39%) in optB88-vdW and 0.16 (18%) in RPBE. On average rev-vdW-DF2 put the 7 from the gas 0.56 eV (77%) too low, the 5 splittings on the surface 0.29 eV (31%) too low and the 3 recombinations 0.28 eV (22%) too high. In rev-vdW-DF2, 29 differences between them of over 0.2 eV (0.87 on average) were 58% off, and 86% had the right sign. So rev-vdW-DF2 missed our pass mark (0.2 eV and 25%, with differences under 50% off and 85% right in sign). RPBE met it. Trends between faces are barely tested. No measured case had a halogen, a precursor or a large ligand, or was on Mo or a silicide.", "That check is of clean faces. Among spectators only two values were checked, water's binding among O on Ru and CO's barrier to burning among O on Rh (with 0.44 of a layer, against the measured 0.5), and the mean absolute error was 0.18 eV (20% of the mean size) in rev-vdW-DF2, 0.33 (37%) in r²SCAN+rVV10, 0.18 (21%) in optB88-vdW and 0.27 (30%) in RPBE. These are too few for a pass.", "A lower arrangement may exist. A fragment that is no step's reactant has seldom had such a start.", "Of 161 random states and tops on covered faces, a search twice as long from another seed found one lower by over 0.1 eV for 29 (18%), by 1.12 eV at most, and only a higher one for 25. It found one for 1 of the 2 that had none.", "In 14 random cases with no spin in the narrower cells, VASP's r²SCAN+rVV10 gave the saddles' heights over their two ends within 0.008 eV of this program's on average (1.0% of their mean size), and 0.04 eV at worst."], "outcome": "On the lowest proposed path DFT couldn't converge this step's saddle, so the barrier is only an estimate, which may be too high or too low. The top is no stationary point: DFT relaxed it with its reacting coordinates held where PET-MAD's path was highest, and with springs on any other bond within the adsorbate that was about to part. ", "reaction_energy_eV": {"covered": {"rev-vdW-DF2": -2.66, "r²SCAN+rVV10": -3.16, "optB88-vdW": -2.34, "RPBE": -1.8, "range": "1.36 eV, 55% of their mean size (0.82 eV without RPBE)", "signs": "agree"}}, "in_rev-vdW-DF2": {"apart": {"SiH4*": "it lies clear of the slab", "H*": "H to 3 Rh", "SiH3*": "Si to 3 Rh; H to 1 Rh (×2)"}, "at_the_top": {"bonds_to_the_slab_Å": "none, and the nearest contact is 3.29 Å", "own_bonds_Å": {"Si1–H2": 1.48, "Si1–H3": 1.49, "Si1–H4": 1.49, "Si1–H5": 1.49}, "bader_charge_e": 0.0, "bader_charges_e": {"Si1": 2.62, "H2": -0.67, "H3": -0.63, "H4": -0.66, "H5": -0.66}, "work_function_eV": {"the_layer_alone": 3.09, "with_it": 3.19}, "wavenumbers_cm-1": "35 64 91 124 159 221 873 879 883 945 950 2155 2165 2174 2231", "to_the_nearest_spectators_Å": ["Si1–H(l) 2.97", "Si1–C(l) 3.59", "Si1–C(l) 3.71"], "structure_Å": "Si1 0.00 0.00 4.63; H2 0.77 -1.13 5.19; H3 0.15 0.06 3.15; H4 0.50 1.25 5.27; H5 -1.43 -0.17 5.01; H(l) 2.54 1.30 3.79; C(l) -0.15 -3.00 2.67; C(l) -2.25 2.20 2.68"}}, "notes": ["Some of the clean face's values are from a cell of another width."], "doubts": ["Some of these results are doubtful; see the notes after them."], "notes_on_the_results": {"doubts": ["On PET-MAD 37 of 56 starts of SiH4* broke up, so it may split where it reaches the slab, as most of those starts put it in a ready hole in the layer. Its state is only the lowest that stayed whole."]}, "run_times": ["a search for a fragment's layers with the learned potential PET-MAD (220 atoms): 6,507 s on 16 vCPUs (AMD EPYC).", "anneals by molecular dynamics, and relaxations with a learned potential, and not DFT (160 atoms): 91 s on one shared H100.", "relaxations with a learned potential, and not DFT (160 atoms): 2 s on one shared H100.", "rev-vdW-DF2 relaxation of a slab in our DFT code, 4 runs (160 atoms): 304 to 665 s each on 16 vCPUs (AMD EPYC).", "rev-vdW-DF2 single point on a slab in our DFT code, with a search for lower electronic states, 4 runs (160 to 165 atoms): 78 to 1,406 s each on 16 vCPUs (AMD EPYC).", "a search for a fragment's poses with the learned potential PET-MAD (105 atoms): 216 s on 16 vCPUs (AMD EPYC).", "a search for a fragment's poses among spectators with the learned potential PET-MAD (165 atoms): 1,113 s on 16 vCPUs (Intel Xeon).", "a search for a step's saddles with the learned potential PET-MAD (165 atoms): 4,957 s on 16 vCPUs (Intel Xeon).", "rev-vdW-DF2 search for a saddle and its ends in our DFT code, with the learned potential PET-MAD choosing the steps (165 atoms): 19,850 s on 16 vCPUs (Intel Xeon).", "r²SCAN+rVV10 single point on a slab in our DFT code, with a search for lower electronic states, 2 runs (160 to 165 atoms): 547 to 557 s each on 16 vCPUs (AMD EPYC).", "optB88-vdW single point on a slab in our DFT code, with a search for lower electronic states, 2 runs (160 to 165 atoms): 143 to 447 s each on 16 vCPUs (AMD EPYC, Intel Xeon).", "RPBE single point on a slab in our DFT code, with a search for lower electronic states, 2 runs (160 to 165 atoms): 109 to 157 s each on 16 vCPUs (AMD EPYC, Intel Xeon).", "rev-vdW-DF2 force constants of an adsorbate by finite differences in our DFT code (165 atoms): 2,278 s on 16 vCPUs (Intel Xeon)."]}